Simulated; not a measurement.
{"formula": "Na2MgZnBi2", "space_group": "Ibam", "property": "spin–orbit splittings at the band edges", "method": {"name": "r²SCAN with spin–orbit coupling", "program": "dft", "known_error": "In our tests on 11 semiconductors with no atom heavier than tellurium, r²SCAN's split-off energies were typically 5% under the measured ones (in Carrier and Wei, arXiv:cond-mat/0403409), while its gaps are usually too narrow, and its spin splittings have had only one test against measurement (Sakano et al., arXiv:1205.3005)."}, "notes": ["The bands, and so the gap, were made self-consistent with spin–orbit coupling, with no atom moved.", "The remaining notes are on the crystal's structure and ground state.", "Without spin–orbit coupling, the gap in r²SCAN+rVV10 of a compound of Pb, Bi or Po can be far wider than the real one, as it is in PbTe and Bi₂Te₃.", "With spin–orbit coupling a gap in r²SCAN+rVV10 is usually too narrow, so it needn't be nearer the real one than the gap without."], "values": {"r²SCAN_gap_without_the_coupling_eV": 0.43, "r²SCAN_gap_with_the_coupling_eV": 0.0}, "structure": {"cell": {"a": 6.389, "b": 15.318, "c": 6.576}, "sites": [["Na", "8j", 0.2471, 0.327, 0], ["Mg", "4a", 0, 0, 0.25], ["Zn", "4b", 0.5, 0, 0.25], ["Bi", "8j", 0.2402, 0.6155, 0]], "relaxed_in": "r²SCAN+rVV10", "starting_structure": "a calculated one from the Alexandria database"}, "ground_state": {"method": "r²SCAN+rVV10", "program": "dft", "energy_above_hull_meV_per_atom": 9, "magnetic_order": "none"}, "notes_on_the_results": {"notes": ["With the coupling any gap is under 0.05 eV in this functional, so there are no band edges to tell of."]}, "run_times": {"this_property": ["r²SCAN single point, 2 runs (12 atoms): 7 s (32 k-points) and 11 s (120 k-points) on 4 vCPUs.", "r²SCAN single point with band energies (12 atoms, 75 k-points, bands at 96 k-points): 16 s on 16 vCPUs (Intel Xeon).", "r²SCAN single point with band energies, 4 runs (12 atoms, 75 k-points): from 11 s (bands at 10 k-points) to 13 s (bands at 14 k-points) on 4 vCPUs (Intel Xeon), summing to 47 s.", "r²SCAN+SOC single point with band energies (12 atoms, 48 k-points, with a search for the band edges over many further k-points): 33 s on 16 vCPUs (Intel Xeon).", "Together these used 17 vCPU-minutes."]}}